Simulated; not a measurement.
{"formula": "PbBr2", "space_group": "Pnma", "property": "an insulator's gap by self-consistent GW, the same whatever the starting functional", "method": {"name": "QSGW, starting from the crystal as relaxed in r²SCAN+rVV10", "program": "VASP 6.6.1; our DFT code", "as_run": ["QSGW, by VASP on top of our DFT code's G₀W₀, on the structure that r²SCAN+rVV10 relaxed in our DFT code, without spin–orbit coupling or phonons. Starting from HSE06, the levels and orbitals are iterated in both G and the screening."], "by_quantity": ["band gap, least direct gap: QSGW"], "in_general": "Quasiparticle self-consistent GW iterates the levels and orbitals until they reproduce themselves, so it doesn't depend on the starting functional. Its screening lacks the attraction between electrons and holes and is too weak, so its gaps were 0.55 eV wider than measured ones on average over 154 crystals (Großmann and colleagues, 2025). Spin–orbit coupling and phonons, which both narrow gaps, are left out. Our DFT code calculates the first step and VASP the further cycles. Our own scripts extrapolate the first step in plane waves and k-points, add the cycles' change, corrected for their coarse mesh, and interpolate onto denser bands."}, "notes": ["QSGW, by VASP on top of our DFT code's G₀W₀, on the structure that r²SCAN+rVV10 relaxed in our DFT code, without spin–orbit coupling or phonons. Starting from HSE06, the levels and orbitals are iterated in both G and the screening.", "Spin–orbit coupling on Pb can narrow the gap by tenths of an eV or more where its p or d states form a band edge, above all a degenerate one."], "values": {"band_gap_by_QSGW_in_eV": 5.52, "least_direct_gap_by_QSGW_in_eV": 5.61}, "structure": {"cell": {"a": 8.004, "b": 4.725, "c": 9.581}, "sites": [["Pb", "4c", 0.2344, 0.25, 0.0895], ["Br", "4c", 0.0172, 0.25, 0.8384], ["Br", "4c", 0.1419, 0.25, 0.4206]], "relaxed_in": "r²SCAN+rVV10", "starting_structure": "a measured one from the Crystallography Open Database"}, "notes_on_the_results": {"notes": ["Band gap by QSGW: 5.52 eV, indirect, from a point near k = (0, 0.33, 0) to a point near k = (0.37, 0, 0.41). The least direct gap is 5.61 eV, at a point near k = (0.37, 0, 0.37). Other k-points, in another valley or along a flat band, lie so near an edge in energy that whether the gap is direct is too close to tell. Here k is in the reciprocal axes of the conventional cell.", "Between the two edge states HSE06 gives a gap of 4.03 eV, one step of GW from it gives 4.88 and QSGW gives 5.52."], "on_the_method": {"caveats": ["The numerical error is about ±0.15 eV, its largest part from interpolating between the mesh's k-points."], "uncertainty_of_the_calculation": {"band gap": "0.15 eV"}}}, "run_times": {"this_calculation": ["Our DFT code, G₀W₀@HSE06 quasiparticle energies with their ground state (12 atoms, 8 k-points, 879 bands, 100 eV screening cutoff): 86 min on 4 vCPUs (AMD EPYC).", "Our DFT code, G₀W₀@HSE06 quasiparticle energies with their ground state (12 atoms, 16 k-points, 879 bands, 100 eV screening cutoff): 11 min on 16 vCPUs (AMD EPYC).", "Our DFT code, G₀W₀@r²SCAN quasiparticle energies with their ground state, 3 runs (12 atoms, 2 k-points): from 63 s (879 bands, 100 eV screening cutoff) to 24 min (1,856 bands, 165 eV screening cutoff) on 4 vCPUs (AMD EPYC), summing to 28 min.", "Our DFT code, G₀W₀@r²SCAN quasiparticle energies with their ground state (12 atoms, 2 k-points, 3,561 bands, 260 eV screening cutoff): 35 min on 16 vCPUs (Intel Xeon).", "Our DFT code, r²SCAN+rVV10 single point with band energies, 2 runs (12 atoms, 45 k-points, bands at 2 k-points): 8 to 10 s each on 4 vCPUs."]}}